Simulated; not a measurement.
{"series": "H adatoms on metals' fcc (100) faces", "what_changes": "the substrate's metal", "about": "These values are gathered from the members' own records, and the series may have further members that aren't given here. A pair of members is compared in the methods that have both. The methods disagree on it if two put it in opposite orders, each by more than any stated margin, and it's otherwise too close to tell if one is within that margin. Signs are counted likewise. A percentage is null where the mean size is within the margin. Agreement between methods doesn't show that they're right.", "quantities": [{"quantity": "barrier for hopping, in the easiest direction, in eV", "methods_and_checks": ["Plane-wave PAW in the DFT code. Sites and paths were searched on a learned potential that was corrected to each member's first method, and were converged in every semilocal one, while any hybrid's values are single points. A barrier for hopping is the highest saddle on the lowest route that was found from the adatom's lowest site to a copy of it, less that site's energy. On flat faces, mostly of metals, r²SCAN+rVV10's barriers have a median error of 26% against 87 measurements, which misses our mark of 20%."], "members": [{"member": "Al(100)", "r²SCAN+rVV10": 0.264, "PBEsol": 0.209, "RPBE": 0.202}, {"member": "fcc Co(100)", "RPBE": 0.087, "r²SCAN+rVV10": 0.198}, {"member": "Ni(100)", "RPBE": 0.069, "r²SCAN+rVV10": 0.082}, {"member": "Cu(100)", "r²SCAN+rVV10": 0.128, "PBEsol": 0.17, "RPBE": 0.083}, {"member": "Rh(100)", "note": "Its own record lists a doubt.", "r²SCAN+rVV10": 0.062, "PBEsol": 0.031, "RPBE": 0.06}, {"member": "Pd(100)", "note": "Its own record lists a doubt.", "PBEsol": 0.051, "r²SCAN+rVV10": 0.038, "RPBE": 0.033}, {"member": "Ag(100)", "r²SCAN+rVV10": 0.062, "PBEsol": 0.114, "RPBE": 0.012}, {"member": "Ir(100)", "r²SCAN+rVV10": 0.123, "PBEsol": 0.137, "RPBE": 0.1}, {"member": "Pt(100)", "r²SCAN+rVV10": 0.199, "PBEsol": 0.23, "RPBE": 0.177}, {"member": "Au(100)", "r²SCAN+rVV10": 0.251, "PBEsol": 0.206, "RPBE": 0.242}], "agreement": {"margin": 0.02, "RPBE against r²SCAN+rVV10": {"on_each_member's_sign": {"agree": 9, "disagree": 0, "too_close_to_tell": 1}, "on_each_pair's_order": {"agree": 34, "disagree": 1, "too_close_to_tell": 10}, "mean_difference": -0.0342, "mean_absolute_difference_as_percent_of_the_mean_size": 24.3, "mean_absolute_difference_in_changes_between_members_as_percent_of_their_mean_size": 38.3}, "PBEsol against r²SCAN+rVV10": {"on_each_member's_sign": {"agree": 8, "disagree": 0}, "on_each_pair's_order": {"agree": 22, "disagree": 2, "too_close_to_tell": 4}, "mean_difference": 0.00262, "mean_absolute_difference_as_percent_of_the_mean_size": 25.1, "mean_absolute_difference_in_changes_between_members_as_percent_of_their_mean_size": 46.6}}}, {"quantity": "adsorption energy, in eV", "methods_and_checks": ["Plane-wave PAW in the DFT code. Sites and paths were searched on a learned potential that was corrected to each member's first method, and were converged in every semilocal one, while any hybrid's values are single points. An adsorption energy is from the clean slab and the free atom, and is negative where the atom binds. Against 26 measured adsorption energies of metal atoms, nearly all on metals, r²SCAN+rVV10's median error is 26% (0.53 eV; always guessing the measured median gives 15%), and it binds too strongly in 21. That misses our mark of 10%."], "members": [{"member": "Al(100)", "r²SCAN+rVV10": -2.295, "PBEsol": -2.334, "RPBE": -2.143}, {"member": "fcc Co(100)", "RPBE": -2.547, "r²SCAN+rVV10": -2.798}, {"member": "Ni(100)", "RPBE": -2.624, "r²SCAN+rVV10": -2.956}, {"member": "Cu(100)", "r²SCAN+rVV10": -2.625, "PBEsol": -2.686, "RPBE": -2.277}, {"member": "Rh(100)", "note": "Its own record lists a doubt.", "r²SCAN+rVV10": -2.974, "PBEsol": -3.025, "RPBE": -2.666}, {"member": "Pd(100)", "note": "Its own record lists a doubt.", "PBEsol": -3.047, "r²SCAN+rVV10": -2.901, "RPBE": -2.62}, {"member": "Ag(100)", "r²SCAN+rVV10": -2.137, "PBEsol": -2.266, "RPBE": -1.847}, {"member": "Ir(100)", "r²SCAN+rVV10": -3.122, "PBEsol": -3.148, "RPBE": -2.803}, {"member": "Pt(100)", "r²SCAN+rVV10": -3.136, "PBEsol": -3.172, "RPBE": -2.815}, {"member": "Au(100)", "r²SCAN+rVV10": -2.316, "PBEsol": -2.435, "RPBE": -2.069}], "agreement": {"margin": 0.02, "all methods": {"on_each_member's_sign": {"agree": 10, "disagree": 0}, "on_each_pair's_order": {"agree": 40, "disagree": 2, "too_close_to_tell": 3}}, "RPBE against r²SCAN+rVV10": {"on_each_member's_sign": {"agree": 10, "disagree": 0}, "on_each_pair's_order": {"agree": 41, "disagree": 1, "too_close_to_tell": 3}, "mean_difference": 0.285, "mean_absolute_difference_as_percent_of_the_mean_size": 10.5, "mean_absolute_difference_in_changes_between_members_as_percent_of_their_mean_size": 14.8}, "PBEsol against r²SCAN+rVV10": {"on_each_member's_sign": {"agree": 8, "disagree": 0}, "on_each_pair's_order": {"agree": 26, "disagree": 1, "too_close_to_tell": 1}, "mean_difference": -0.0759, "mean_absolute_difference_as_percent_of_the_mean_size": 2.8, "mean_absolute_difference_in_changes_between_members_as_percent_of_their_mean_size": 11.6}}}]}